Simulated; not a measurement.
{"formula": "TmIr", "space_group": "Pm-3m", "property": "optical response and colour of a metal", "method": {"name": "r²SCAN", "program": "our DFT code", "known_error": "In our tests on 21 metals, its reflectance near 633 nm missed the measured one by 4 percentage points in the median, but by 19 to 28 in copper, TiN and AuAl₂, and in an earlier test by 38 in VN."}, "notes": ["The spectrum is that of independent particles, without local fields or spin–orbit coupling. The free electrons' damping isn't calculated, but taken as 0.1 eV. The transitions between bands are smeared by 0.1 eV, and their lifetimes, which would smooth peaks and dips, are left out.", "A reflectance is a flat surface's at normal incidence, and the colour is that of its mirror reflection in daylight. They and ε are means over polarisations. The film is free-standing and has that mean ε, and the sunlight is AM1.5G. The sphere is far smaller than the wavelength, and a value for a range is a mean over photon energy. The dip is the lowest clear local minimum from 390 to 750 nm, and its place is only rough.", "These are the figures of the magnetic order that is given, and can change much with that order. The plasma energy and colour can be far off if the moments are false. The 4f electrons of Tm are held in the core, so every transition from or to them is missing.", "The lowest plasmon is taken as the first energy at which ε₁ rises through zero with an ε₂ under 2, or under 5 if that zero is sharp. The strongest peak of energy loss can lie far higher. Over 8 eV ε₁ often grazes zero, so the plasmon can be many eV wide, and another zero could have counted. Its energy hasn't been tested against measurement.", "The remaining notes are on the crystal's structure and ground state.", "Tm is calculated as trivalent, with its 4f electrons held in the core, so their moment and levels are left out. Its PAW file is pslibrary's, regenerated with an added f projector that was set by agreement with VASP.", "The ground state's values with spin–orbit coupling are our DFT code's without it, plus the changes that VASP finds in r²SCAN, since our DFT code can't add it with our PAW files that hold 4f electrons in the core."], "caution": "The crystal's structure or ground state is in some doubt; see the notes after the results.", "structure": {"cell": {"a": 3.353}, "sites": [["Tm", "1a", 0, 0, 0], ["Ir", "1b", 0.5, 0.5, 0.5]], "relaxed_in": "r²SCAN", "starting_structure": "a measured one from the Crystallography Open Database"}, "values": {"unscreened_plasma_energy_of_free_electrons_eV": 4.43, "lowest_plasmon_eV": 11.98, "interband_onset_eV": null, "reflectance_percent": {"450 nm": 25, "550 nm": 63, "633 nm": 71, "650 nm": 71}, "permittivity_at_633_nm": {"ε1": -12, "ε2": 11}, "dip_in_reflectance": {"wavelength_nm": 440, "reflectance_percent": 23}, "interband_ε2": {"0.5 eV": 124, "0.75 eV": 79, "1 eV": 47, "1.25 eV": 31, "1.5 eV": 20, "2 eV": 10, "3 eV": 5.7, "5 eV": 14}, "plasmonic_quality_−ε1/ε2_at_633_nm": 1.1, "colour_CIELAB": {"L*": 83, "a*": -4, "b*": 36, "C*": 36}, "sunlight_absorbed_by_an_opaque_piece_percent": 34, "daylight_through_a_10_nm_film_percent": 45, "absorption_of_a_small_sphere_in_water_um2_per_um3": {"400 to 700 nm": 28, "700 to 1350 nm": 3.7}, "mean_interband_ε2_from_800_to_2500_nm": 55}, "ground_state": {"method": "r²SCAN", "program": "our DFT code", "energy_above_hull_meV_per_atom": 0, "magnetic_order_without_4f_moments": "ferromagnetic", "kind_of_order_is_decided_in_this_method": false}, "notes_on_the_results": {"notes": ["The mean ε₁ first rises through zero at 2.70 eV, but with an ε₂ of 4.4 that is too damped to count as a plasmon. With such a loss a zero counts only if its width is under a fifth of its energy, and this one's width is 0.60 eV. The lowest zero that is sharp, or has little loss, is the plasmon at 11.98 eV.", "Up to 8 eV, the mean ε₂ of the transitions between bands has a local peak of 16 at 5.2 eV. It is already over 1 at 0.3 eV, the lowest energy that is looked at, so no onset is given. A clear window, in which it stays under 1 just above the plasmon, is looked for only where the plasmon lies under 5 eV.", "Between 0.5 and 5 eV, a small sphere of it in water absorbs with its most prominent peak at 2.53 eV, where its cross-section for each volume is 53 μm² per μm³ and ε is −2.5 + 4.9i. The sphere's plasmon needs ε₁ near −3.5 and a small ε₂.", "The remaining notes are on the crystal's structure and ground state.", "The magnetic order is undecided, since the lowest states are too close to rank with confidence. DFT often gives a metal weak moments, outside its 4f shells, that the real one lacks, so this one's may not be real."]}, "run_times": {"this_property": ["Our DFT code, r²SCAN single point with independent-particle optics (2 atoms, 5,488 k-points, 22 empty bands, spin-polarised): 16 min on 4 vCPUs (AMD EPYC)."]}}